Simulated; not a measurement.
{"formula": "Mg2Pd2Zn3", "space_group": "C2/m", "property": "optical response and colour of a metal", "method": {"name": "r²SCAN", "program": "dft", "known_error": "In our tests on 21 metals, its reflectance near 633 nm missed the measured one by 4 percentage points in the median, but by 19 to 28 in copper, TiN and AuAl₂, and in an earlier test by 38 in VN."}, "notes": ["The spectrum is that of independent particles, without local fields or spin–orbit coupling. The free electrons' damping isn't calculated, but taken as 0.1 eV. The transitions between bands are smeared by 0.1 eV, and their lifetimes, which would smooth peaks and dips, are left out.", "A reflectance is a flat surface's at normal incidence, and the colour is that of its mirror reflection in daylight. They and ε are means over polarisations. The film is free-standing and has that mean ε, and the sunlight is AM1.5G. The sphere is far smaller than the wavelength, and a value for a range is a mean over photon energy.", "The lowest plasmon is taken as the first energy at which ε₁ rises through zero with an ε₂ under 2, or under 5 if that zero is sharp. The strongest peak of energy loss can lie far higher. Over 8 eV ε₁ often grazes zero, so the plasmon can be many eV wide, and another zero could have counted. Its energy hasn't been tested against measurement."], "values": {"unscreened_plasma_energy_of_free_electrons_eV": 6.25, "least_unscreened_plasma_energy_over_polarisations_eV": 4.84, "polarisation_of_plasmon_and_onset": "in the direction in which the crystal conducts best", "lowest_plasmon_eV": 13.38, "interband_onset_eV": null, "reflectance_percent": {"450 nm": 55, "550 nm": 58, "633 nm": 62, "650 nm": 62}, "permittivity_at_633_nm": {"ε1": -6.4, "ε2": 16}, "interband_ε2": {"0.5 eV": 74, "0.75 eV": 43, "1 eV": 29, "1.25 eV": 21, "1.5 eV": 14, "2 eV": 15, "3 eV": 11, "5 eV": 5.1}, "plasmonic_quality_−ε1/ε2_at_633_nm": 0.42, "colour_CIELAB": {"L*": 81, "a*": 2, "b*": 3, "C*": 3}, "sunlight_absorbed_by_an_opaque_piece_percent": 31, "daylight_through_a_10_nm_film_percent": 28, "width_of_hyperbolic_range_eV": 0.0, "absorption_of_a_small_sphere_in_water_um2_per_um3": {"400 to 700 nm": 19, "700 to 1350 nm": 4.3}, "mean_interband_ε2_from_800_to_2500_nm": 34}, "structure": {"cell": {"a": 9.148, "b": 3.782, "c": 6.168, "beta": 95.14}, "sites": [["Mg", "4i", 0.1376, 0, 0.4264], ["Pd", "4i", 0.4277, 0, 0.2641], ["Zn", "2a", 0, 0, 0], ["Zn", "4i", 0.2813, 0, 0.8678]], "relaxed_in": "r²SCAN", "starting_structure": "a calculated one from the Alexandria database"}, "ground_state": {"method": "r²SCAN", "program": "dft", "energy_above_hull_meV_per_atom": 63, "magnetic_order": "none"}, "notes_on_the_results": {"notes": ["The free electrons' plasma energy is 6.25 eV (7.4 along b, 6.3 at 27° from a and 4.8 at 32° from c). The plasmon is given for light polarised in the direction in which the crystal conducts best. With the transitions between bands, the lowest plasmon lies at 13.38 eV, where that polarisation's ε₁ rises through zero and ε₂, with the free electrons' part, is 1.1.", "For light polarised in the direction in which the crystal conducts best, the ε₂ of the transitions between bands is already over 1 at 0.3 eV, the lowest energy that is looked at, so no onset is given. A clear window, in which it stays under 1 just above the plasmon, is looked for only where the plasmon lies under 5 eV.", "At 633 nm, depending on the polarisation, the reflectance runs from 57 to 66%, a contrast of 9 points.", "The absorption of a small sphere of it in water has no strong, clear peak between 0.5 and 5 eV, but rises to 104 μm² per μm³ by 5 eV. The sphere's plasmon needs ε₁ near −3.5 and a small ε₂."]}, "run_times": {"this_property": ["r²SCAN single point with independent-particle optics (7 atoms, 576 k-points, 90 bands, k·p interpolation between the k-points): 1.8 min on 4 vCPUs (Intel Xeon)."]}}